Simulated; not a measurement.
{"formula": "C9H4MnN2O4", "space_group": "P2_1/c", "property": "refractive index and optical absorption", "method": {"name": "r²SCAN+rVV10 by independent particles, moved to HSE06's gap, without excitons, local fields, phonons or spin–orbit coupling", "program": "dft", "known_error": "We have no test on magnets, and in our tests on 54 other crystals with direct gaps over 1.2 eV, it missed the refractive index measured below the gap by 3% on average."}, "notes": ["In a magnet one shift for all transitions is crude, and those within an ion's own shell, which colour many such crystals, are missing. Local fields would lower the index and the absorption most for light polarised perpendicular to its layers. In our tests on four layered semiconductors, that index less the one within the layers was 0.2 to 0.6 too high, so a large birefringence may be half the real one, and a small one many times too small or of the wrong sign.", "The onsets share the error of HSE06's gap. In our tests on eight chalcogenides of divalent manganese, HSE06 missed the measured gap by 0.3 eV on average, and was about 1 eV too narrow in the one oxide.", "Coordinates of k are in the reciprocal axes of the conventional cell.", "The remaining notes are on the crystal's structure and ground state.", "Without a U, the gap in r²SCAN+rVV10 of a compound with moments on an open d shell can be several times too narrow.", "r²SCAN+rVV10 can choose the wrong magnetic order, or give one to a crystal that really has none."], "structure": {"cell": {"a": 10.19, "b": 5.897, "c": 15.686, "beta": 122.75}, "sites": [["Mn", "4e", 0.0777, 0.2149, 0.3335], ["C", "4e", 0.142, 0.6034, 0.4787], ["C", "4e", 0.1853, 0.0726, 0.7017], ["C", "4e", 0.2506, 0.6381, 0.8086], ["C", "4e", 0.3463, 0.015, 0.7879], ["C", "4e", 0.3582, 0.0822, 0.0458], ["C", "4e", 0.3756, 0.689, 0.3431], ["C", "4e", 0.3882, 0.6183, 0.6026], ["C", "4e", 0.4649, 0.1696, 0.8135], ["C", "4e", 0.4765, 0.2386, 0.0735], ["O", "4e", 0.0763, 0.4165, 0.2212], ["O", "4e", 0.1386, 0.6347, 0.7162], ["O", "4e", 0.1607, 0.1098, 0.6168], ["O", "4e", 0.263, 0.4969, 0.8732], ["N", "4e", 0.2019, 0.0856, 0.9679], ["N", "4e", 0.2483, 0.7307, 0.5572], ["H", "4e", 0.0216, 0.6556, 0.4312], ["H", "4e", 0.2249, 0.6176, 0.0791], ["H", "4e", 0.4421, 0.1756, 0.2703], ["H", "4e", 0.4539, 0.1038, 0.5327]], "relaxed_in": "r²SCAN+rVV10", "starting_structure": "a measured one from the Crystallography Open Database"}, "values": {"refractive_index_at_long_wavelengths": 1.84, "electronic_permittivity": 3.38, "refractive_index_at_589_nm": 1.89, "refractive_index_at_589_nm_by_polarisation": {"at 12° from c": 1.71, "along b": 1.84, "at 45° from a": 2.09}, "birefringence_at_long_wavelengths": 0.333, "birefringence_at_589_nm": 0.381, "abbe_number": 23, "onset_of_direct_absorption_at_1_per_μm_eV": 3.93, "onset_above_band_gap_eV": 0.0, "onset_of_direct_absorption_at_10_per_μm_eV": 5.13, "direct_absorption_at_589_nm_per_μm": 0, "efficiency_of_an_ideal_solar_cell_0.5_μm_thick_by_direct_absorption_percent": 0.1}, "ground_state": {"method": "r²SCAN+rVV10", "program": "dft", "energy_above_hull_meV_per_atom": 172, "magnetic_order": "antiferromagnetic"}, "notes_on_the_results": {"notes": ["Every transition is moved up by 1.56 eV, which makes the least direct gap 3.93 eV, as in HSE06. That is also its band gap.", "The transition across r²SCAN+rVV10's least direct gap, at the zone-boundary point k = (0, 0.5, 0), is weak: its Kane energy 2|p|²/m is 0.09 eV, as a mean over polarisations. That is summed over the 2 transitions within about 0.03 eV of the lowest. The first transition at that point whose mean Kane energy is 1 eV or more lies 1.26 eV higher.", "Some polarisation reaches 1 per μm at 3.93 eV, and at 4.39 eV all of them do, a spread of 0.46 eV. The first polarisation lies at 54° from a and the last along b, 90° apart.", "Up to 11 eV, the mean ε₂, smoothed by 0.1 eV, has peaks of 0.73 at 4.1 eV, 7.3 at 5.7 eV and 1.9 at 9.7 eV."]}, "run_times": {"this_property": ["HSE06 single point with band energies (80 atoms, 12 k-points, bands at 7 k-points, spin-polarised): 2.0 min on 32 vCPUs (AMD EPYC).", "r²SCAN+rVV10 single point with independent-particle optics (80 atoms, 60 k-points, 30-point k-mesh for the optics, 390 bands, k·p interpolation between the k-points, spin-polarised): 4.1 min on 16 vCPUs (AMD EPYC).", "r²SCAN+rVV10 single point with independent-particle optics (80 atoms, 60 k-points, 1 k-point for the optics, 123 empty bands, spin-polarised): 6.1 min on 16 vCPUs (AMD EPYC).", "Together these used 3.8 vCPU-hours."]}}